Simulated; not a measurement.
{"formula": "Ca6AsN2Br3", "space_group": "C2/m", "property": "effective masses", "method": {"name": "r²SCAN without spin–orbit coupling or phonons, as the bare bands' conductivity masses, averaged over each edge's carriers at 300 K", "program": "The DFT code and BoltzTraP2 26.3.1", "known_error": "We have no test on bands as narrow as its holes', whose masses depend strongly on the functional, and whose real carriers often hop as small polarons, while in our tests the electrons' masses of 12 semiconductors were 8% off HSE06's."}, "notes": ["A carrier's mass is the harmonic mean over directions.", "The distance to the next band is the least at one k-point, among the states within 0.1 eV of the edge.", "Coordinates of k are in the reciprocal axes of the conventional cell.", "The remaining notes are on the crystal's structure and ground state.", "The gap in r²SCAN is typically 20 to 30% too narrow, by our tests."], "values": {"electron_mass_mₑ": 0.66, "electron_masses_by_direction_mₑ": {"at 9° from [10−1]": 0.6, "at 4° from [101]": 0.68, "along b": 0.73}, "electron_density_of_states_mass_mₑ": 1.5, "effective_density_of_conduction_states_at_300_K_per_cm3": 4.8e+19, "conduction_bottom_at": "zone-boundary point k = (0.5, 0.5, −0.5)", "distance_to_the_next_conduction_band_eV": 0.34, "hole_mass_mₑ": 8.6, "hole_masses_by_direction_mₑ": {"at 12° from a": 6.2, "along b": 7.6, "at 12° from the normal to the ab plane": 19}, "hole_density_of_states_mass_mₑ": 9.4, "effective_density_of_valence_states_at_300_K_per_cm3": 7.2e+20, "valence_top_at": "zone-boundary point k = (0, 1, 0)", "distance_to_the_next_valence_band_eV": 0.02}, "structure": {"cell": {"a": 6.742, "b": 11.673, "c": 7.339, "beta": 107.87}, "sites": [["Ca", "4i", 0.3093, 0, 0.8156], ["Ca", "8j", 0.2472, 0.1855, 0.1849], ["As", "2a", 0, 0, 0], ["N", "4g", 0, 0.3334, 0], ["Br", "2d", 0, 0.5, 0.5], ["Br", "4h", 0, 0.1638, 0.5]], "relaxed_in": "r²SCAN", "starting_structure": "a calculated one from the Alexandria database"}, "ground_state": {"method": "r²SCAN", "program": "dft", "energy_above_hull_meV_per_atom": 44, "magnetic_order": "none"}, "notes_on_the_results": {"notes": ["The conduction band comes within 0.02 eV of its bottom at the zone-boundary point k = (0, 1, 0) too."]}, "run_times": {"this_property": ["r²SCAN single point with band energies, 5 runs (12 atoms, 32 k-points): from 8 s (bands at 258 k-points) to 21 s (bands at 293 k-points) on 16 vCPUs, summing to 80 s.", "r²SCAN single point with band energies (12 atoms, 32 k-points, bands at 24 k-points): 30 s on 4 vCPUs (Intel Xeon).", "BoltzTraP2, band interpolation and Boltzmann transport (12 atoms, 6 bands, 606 irreducible k-points): 25 s on 4 vCPUs (AMD EPYC).", "Together these used 25 vCPU-minutes."]}}